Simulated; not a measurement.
{"formula": "CaCd2Br6", "space_group": "C2/m", "property": "effective masses", "method": {"name": "r²SCAN+rVV10 without spin–orbit coupling or phonons, as the bare bands' conductivity masses, averaged over each edge's carriers at 300 K", "program": "The DFT code and BoltzTraP2 26.3.1", "known_error": "In our tests against HSE06 with spin–orbit coupling, r²SCAN's mean masses were 8% off for the electrons of 12 semiconductors and 13% off for the holes of nine, which were mostly too light."}, "notes": ["A carrier's mass is the harmonic mean over directions.", "The distance to the next band is the least at one k-point, among the states within 0.1 eV of the edge.", "Coordinates of k are in the reciprocal axes of the conventional cell.", "The remaining notes are on the crystal's structure and ground state.", "The gap of a halide in r²SCAN+rVV10 is typically 25 to 35% too narrow, by our tests."], "structure": {"cell": {"a": 17.137, "b": 4.059, "c": 7.869, "beta": 100.58}, "sites": [["Ca", "2a", 0, 0, 0], ["Cd", "4i", 0.3317, 0, 0.6635], ["Br", "4i", 0.1713, 0, 0.0936], ["Br", "4i", 0.1672, 0, 0.5804], ["Br", "4i", 0.4973, 0, 0.7414]], "relaxed_in": "r²SCAN+rVV10", "starting_structure": "a calculated one from the Alexandria database"}, "values": {"electron_mass_mₑ": 0.36, "electron_masses_by_direction_mₑ": {"along b": 0.33, "at 13° from the normal to the ab plane": 0.36, "at 13° from a": 0.41}, "electron_mass_within_layers_mₑ": 0.35, "electron_density_of_states_mass_mₑ": 0.35, "effective_density_of_conduction_states_at_300_K_per_cm3": 5.3e+18, "conduction_bottom_at": "Γ", "distance_to_the_next_conduction_band_eV": 0.82, "hole_mass_mₑ": 1.7, "hole_masses_by_direction_mₑ": {"at 24° from [10−1]": 1.1, "at 17° from [101]": 2.1, "along b": 2.5}, "hole_mass_within_layers_mₑ": 2.3, "hole_density_of_states_mass_mₑ": 6.7, "effective_density_of_valence_states_at_300_K_per_cm3": 4.4e+20, "valence_top_at": "near k = (0.82, 0.15, 0.35)", "distance_to_the_next_valence_band_eV": 0.0}, "ground_state": {"method": "r²SCAN+rVV10", "program": "dft", "energy_above_hull_meV_per_atom": 9, "magnetic_order": "none"}, "run_times": {"this_property": ["r²SCAN+rVV10 single point with band energies, 5 runs (9 atoms, 36 k-points): from 8 s (bands at 58 k-points) to 12 s (bands at 320 k-points) on 16 vCPUs (AMD EPYC), summing to 49 s.", "r²SCAN+rVV10 single point with band energies, 2 runs (9 atoms, 36 k-points): 9 s (bands at 7 k-points) and 13 s (bands at 1 k-point) on 4 vCPUs (Intel Xeon).", "BoltzTraP2, band interpolation and Boltzmann transport (9 atoms, 7 bands, 573 irreducible k-points): 43 s on 4 vCPUs (AMD EPYC).", "Together these used 17 vCPU-minutes."]}}